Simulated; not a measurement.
{"formula": "La4Bi2PSe", "space_group": "P2/m", "property": "electric field gradients and quadrupole couplings", "method": {"name": "r²SCAN+rVV10", "program": "dft", "known_error": "In our tests on 74 crystals, 83 quadrupole couplings of various elements lay typically 10% from the measured ones, and within 25% four times in five, though small ones can be far off."}, "notes": ["The gradients are for atoms at rest. Vzz is the tensor's principal value of largest size. A coupling is the size of eQVzz/h, for the isotope's tabulated quadrupole moment Q (Stone, IAEA, INDC(NDS)-0833, 2021, and for Bi arXiv:2503.19488). A site's number counts its element's sites in the structure's order. The gradients are calculated with harder PAW data than usual, which can change the gradients at elements other than Bi by about a tenth.", "Spin–orbit coupling is left out, which can move the gradients at and beside Bi. In our tests it moved some heavy elements' by next to nothing, and Bi's in Bi₂Se₃ by over half."], "caution": "Some of these results are doubtful; see the notes after them.", "values": {"sites": {"La1": {"Vzz_1e21_V_per_m2": 3.52, "asymmetry": 0.23, "isotope": "139La", "quadrupole_coupling_size_MHz": 17.5, "highest_NQR_line_MHz": 3.73}, "La2": {"Vzz_1e21_V_per_m2": -3.95, "asymmetry": 0.29, "isotope": "139La", "quadrupole_coupling_size_MHz": 19.7, "highest_NQR_line_MHz": 4.18}, "Bi1": {"Vzz_1e21_V_per_m2": 3.65, "asymmetry": 0.58, "Vzz_axis": "at 85° to its shortest bond (to La)", "isotope": "209Bi", "quadrupole_coupling_size_MHz": 37.3, "highest_NQR_line_MHz": 6.03}, "Bi2": {"Vzz_1e21_V_per_m2": 4.45, "asymmetry": 0.24, "Vzz_axis": "along c", "isotope": "209Bi", "quadrupole_coupling_size_MHz": 45.4, "highest_NQR_line_MHz": 7.54}, "P": {"Vzz_1e21_V_per_m2": -0.57, "asymmetry": 0.51}, "Se": {"Vzz_1e21_V_per_m2": -2.22, "asymmetry": 0.42}}}, "structure": {"cell": {"a": 7.759, "b": 4.477, "c": 7.779, "beta": 109.26}, "sites": [["La", "2m", 0.2363, 0, 0.7284], ["La", "2n", 0.2487, 0.5, 0.2676], ["Bi", "1a", 0, 0, 0], ["Bi", "1e", 0.5, 0.5, 0], ["P", "1f", 0, 0.5, 0.5], ["Se", "1g", 0.5, 0, 0.5]], "relaxed_in": "r²SCAN+rVV10", "starting_structure": "a calculated one from the Alexandria database"}, "ground_state": {"method": "r²SCAN+rVV10", "program": "dft", "energy_above_hull_meV_per_atom": 51, "magnetic_order": "none"}, "notes_on_the_results": {"notes": ["By Löwdin's projections, Bi1's p orbital along the axis of Vzz holds 1.27 electrons, and the two across it 1.27 each on average; Bi2's p orbital along the axis of Vzz holds 1.28 electrons, and the two across it 1.28 each on average. These counts move charge from anions to cations, so they compare only between sites with like neighbours, and to about 0.03 electron. In our tests an imbalance of under 0.2 electron followed the gradient poorly.", "At La1, La2, P and Se, a coarser mesh of k-points may change the gradient by up to a quarter, or by 0.04 × 10²¹ V/m² where it is small."]}, "run_times": {"this_property": ["r²SCAN+rVV10 single point with electric field gradients, 2 runs (8 atoms, 800 eV cutoff): 1.7 min (1,458 k-points) and 1.7 min (686 k-points) on 16 vCPUs (AMD EPYC).", "r²SCAN+rVV10 single point (8 atoms, 336 k-points): 22 s on 16 vCPUs (AMD EPYC).", "Together these used 59 vCPU-minutes."]}}